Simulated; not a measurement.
{"formula": "KCdICl2", "space_group": "Cmcm", "property": "electric field gradients and quadrupole couplings", "method": {"name": "r²SCAN+rVV10", "program": "dft", "known_error": "In our tests on 74 crystals, 83 quadrupole couplings of various elements lay typically 10% from the measured ones, and within 25% four times in five, though small ones can be far off."}, "notes": ["The gradients are for atoms at rest. Vzz is the tensor's principal value of largest size. A coupling is the size of eQVzz/h, for the isotope's tabulated quadrupole moment Q (Stone, IAEA, INDC(NDS)-0833, 2021).", "Spin–orbit coupling is left out, which can move the gradients at and beside I. In our tests it moved some heavy elements' by next to nothing, and Bi's in Bi₂Se₃ by over half.", "The remaining notes are on the crystal's structure and ground state.", "The gap of a halide in r²SCAN+rVV10 is typically 25 to 35% too narrow, by our tests.", "With spin–orbit coupling a gap in r²SCAN+rVV10 is usually too narrow, so it needn't be nearer the real one than the gap without."], "structure": {"cell": {"a": 4.448, "b": 15.521, "c": 8.849}, "sites": [["K", "4c", 0, 0.2762, 0.25], ["Cd", "4a", 0, 0, 0], ["I", "4c", 0, 0.5243, 0.25], ["Cl", "8f", 0, 0.1561, 0.5332]], "relaxed_in": "r²SCAN+rVV10", "starting_structure": "a calculated one from the Alexandria database"}, "values": {"sites": {"K": {"Vzz_1e21_V_per_m2": -1.36, "asymmetry": 0.53, "isotope": "39K", "quadrupole_coupling_size_MHz": 1.99, "highest_NQR_line_MHz": 1.04}, "Cd": {"Vzz_1e21_V_per_m2": -18.4, "asymmetry": 0.0}, "I": {"Vzz_1e21_V_per_m2": -29.3, "asymmetry": 0.04, "isotope": "127I", "quadrupole_coupling_size_MHz": 487, "highest_NQR_line_MHz": 146}, "Cl": {"Vzz_1e21_V_per_m2": 12.4, "asymmetry": 0.04, "Vzz_axis": "towards a neighbouring Cd", "isotope": "35Cl", "quadrupole_coupling_size_MHz": 24.5, "highest_NQR_line_MHz": 12.2}}}, "ground_state": {"method": "r²SCAN+rVV10", "program": "dft", "energy_above_hull_meV_per_atom": 54, "magnetic_order": "none"}, "notes_on_the_results": {"notes": ["Among the atoms of Cl, Vzz lies along 2 different directions.", "By Löwdin's projections, Cl's p orbital along the axis of Vzz holds 1.78 electrons, and the two across it 1.96 each on average. These counts move charge from anions to cations, so they compare only between sites with like neighbours, and to about 0.03 electron. In our tests an imbalance of under 0.2 electron followed the gradient poorly."]}, "run_times": {"this_property": ["r²SCAN+rVV10 single point with electric field gradients (10 atoms, 144 k-points): 46 s on 4 vCPUs (Intel Xeon).", "r²SCAN+rVV10 single point (10 atoms, 144 k-points): 34 s on 4 vCPUs (Intel Xeon).", "Together these used 5.3 vCPU-minutes."]}}